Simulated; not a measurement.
{"formula": "SrMoO3", "space_group": "C2/m", "property": "lattice thermal conductivity", "of": {"temperature_K": 300}, "method": {"name": "harmonic phonons by finite displacements in r²SCAN+U", "program": "Our DFT code for the forces and phonopy 4.13 for the interpolation, with our own scripts for the force constants and sums", "known_error": "In our tests of r²SCAN, 11 of 136 crystals with a measured structure had an imaginary mode, and in 7 crystals whose lowest mode was at 20i to 73i cm⁻¹, VASP's lay within 9 cm⁻¹ of it."}, "notes": ["Wavevectors q are in the reciprocal axes of the conventional cell.", "The remaining notes are on the crystal's structure and ground state.", "The gap in r²SCAN+U may be too narrow, but a U on Mo or W can also open a gap in a crystal that is really a metal.", "r²SCAN+U can choose the wrong magnetic order, or give one to a crystal that really has none.", "With a U, an order of the d orbitals can distort a crystal far more than it really does."], "caution": "Some of these results are doubtful; see the notes after them.", "values": {"conductivity_W_per_m_K": null}, "structure": {"cell": {"a": 7.874, "b": 8.086, "c": 5.596, "beta": 133.94}, "sites": [["Sr", "4i", 0.2489, 0, 0.4986], ["Mo", "4e", 0.25, 0.25, 0], ["O", "4g", 0, 0.2223, 0], ["O", "4h", 0, 0.2142, 0.5], ["O", "4i", 0.3062, 0, 0.0582]], "relaxed_in": "r²SCAN+U (U = 2.7 eV on Mo)", "starting_structure": "a calculated one from the Materials Project"}, "ground_state": {"method": "r²SCAN+U", "program": "our DFT code", "energy_above_hull_meV_per_atom": 9, "magnetic_order": "antiferromagnetic"}, "notes_on_the_results": {"notes": ["No conductivity was calculated, since the Boltzmann equation needs every phonon to be real.", "There are imaginary modes at 2 of the 6 wavevectors that were calculated. The lowest calculated mode is 1611i cm⁻¹ at q = (0, 0, 1/2). It has 100% of its kinetic energy on O, and moves the atoms mostly along b. O moves furthest. So the crystal, as calculated, would distort at 0 K.", "With a Hubbard U, so large an imaginary mode probably means that the electrons' calculated state is itself unstable, or nearly so, to an order of charges or orbitals that its cell or symmetry leaves out. It then doesn't show that the real crystal distorts. So none of its frequencies counts as a value.", "Its d or f orbitals are ordered, and how its modes split depends on which of their states the search found.", "The remaining notes are on the crystal's structure and ground state.", "The crystal's relaxation began in space group Imma with 10 atoms in the primitive cell, and didn't keep that symmetry.", "The crystal lies 9 meV per atom above another structure of this formula, one from the Materials Project in space group P-1.", "Against the structure on which the magnetic orders were first compared, the lowest one's relaxation strains the crystal by up to 1.3% and shifts atoms by up to 0.09 Å."]}, "run_times": {"this_property": ["Our DFT code, r²SCAN+U single point, 82 runs (spin-polarised): from 71 s (20 atoms, 240 k-points) to 6.2 min (40 atoms, 120 k-points) on 16 vCPUs (AMD EPYC), summing to 4.1 h.", "Our DFT code, PBEsol+U single point, 6 runs (20 atoms, spin-polarised): from 11 s (24 k-points, light settings) to 28 s (32 k-points) on 4 vCPUs, summing to 1.7 min.", "Our DFT code, PBEsol+U search for the lowest filling of the orbitals, 3 runs (20 atoms, spin-polarised, light settings): from 16 s (12 k-points) to 3.6 min (16 k-points) on 4 vCPUs (Intel Xeon), summing to 4.9 min.", "Our DFT code, PBEsol+U relaxation, 4 runs (20 atoms, spin-polarised): from 12 s (36 k-points, 7 steps) to 26 s (72 k-points, 10 steps) on 16 vCPUs (AMD EPYC), summing to 72 s.", "Our DFT code, PBEsol+U single point with band energies, 2 runs (20 atoms, 150 k-points, spin-polarised): 26 s (bands at 81 k-points) and 31 s (bands at 148 k-points) on 16 vCPUs (AMD EPYC).", "Our DFT code, PBEsol+U DFPT permittivity and Born charges with their ground state (20 atoms, 96 k-points, 384-point k-mesh for the field's response in a reduced basis, spin-polarised): 4.3 min on 32 vCPUs (AMD EPYC).", "phonopy, phonon spectrum and thermal properties from given force constants (10 atoms): 4 s on 4 vCPUs (AMD EPYC).", "phonopy, phonon density of states from given force constants (10 atoms): 2 s on 4 vCPUs (AMD EPYC).", "Together these used 69 vCPU-hours."]}}